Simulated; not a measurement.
{"formula": "Fe7Ir", "space_group": "Im-3m", "property": "magnetic ground state among collinear orders", "method": {"name": "r²SCAN", "program": "dft", "known_error": "On metals of V to Ni other than oxides and halides in our tests, it told rightly whether a magnet has a net moment or is an antiferromagnet in 82 of 96, made strong magnets' net moments 14% too large on average, and gave moments to 13 of 22 that have no magnetic order."}, "notes": ["The moments are spins alone, and a site's is that within a sphere whose radius is about 0.4 of its atom's shortest bond.", "A label such as Fe1 counts that element's sites, in the structure's order.", "The values with spin–orbit coupling rest on a further run, with no atom moved and the spins started along c. All the others leave it out.", "Moments that are too large can reverse the polarisation's sign, as they do in iron.", "In our tests r²SCAN made most magnetic metals' net moments too large, a few by over half. A weak moment can be several times too large, and even a large one may not be real.", "The magnetic orders were compared without spin–orbit coupling, which is strong on Ir, and can change which is lowest."], "caution": "Some of these results are doubtful; see the notes after them.", "structure": {"cell": {"a": 5.806}, "sites": [["Fe", "6b", 0, 0.5, 0.5], ["Fe", "8c", 0.25, 0.25, 0.25], ["Ir", "2a", 0, 0, 0]], "relaxed_in": "r²SCAN", "starting_structure": "a calculated one, made by putting other elements into a structure from the Materials Project or the Crystallography Open Database and relaxing it with the learned potential PET-OMat"}, "values": {"magnetic_order": "ferromagnetic", "kind_of_order_is_decided_in_this_method": true, "net_moment_μB_per_formula_unit": 19.96, "magnetisation_T": 2.38, "site_moments_μB": {"Fe1": 2.84, "Fe2": 2.92, "Ir": 0.73}, "spin_polarisation_at_fermi_level_percent": -66, "with_spin_orbit": {"sizes_of_spin_moments_μB": {"Fe": 2.86, "Ir": 0.68}, "net_spin_moment_μB_per_formula_unit": 19.68}, "without_it_on_the_same_k_points": {"sizes_of_spin_moments_μB": {"Fe": 2.87, "Ir": 0.7}, "net_spin_moment_μB_per_formula_unit": 19.74}, "list_of_orders": [{"order": "parallel spins", "energy_meV_per_magnetic_atom": 0}, {"order": "spins opposed in 1/4 of the Fe1–Fe2 pairs at 2.51 Å and 1/3 of the Fe1–Fe1 pairs at 2.90 Å", "energy_meV_per_magnetic_atom": 173}, {"order": "spins opposed in 1/3 of the Fe1–Fe2 pairs at 2.51 Å and 2/3 of the Fe1–Fe1 pairs at 2.90 Å", "energy_meV_per_magnetic_atom": 212}, {"order": "spins opposed in all of the Fe1–Fe2 pairs at 2.51 Å and none of the Fe1–Fe1 pairs at 2.90 Å", "energy_meV_per_magnetic_atom": 622}]}, "ground_state": {"method": "r²SCAN", "program": "dft", "energy_above_hull_meV_per_atom": 0}, "notes_on_the_results": {"notes": ["By their coarse meshes of k-points, the list's energies can be several meV off.", "The polarisation is averaged over about 0.1 eV, and is negative since it favours the minority spin.", "This is the lowest state found from 12 collinear starts. The list's distances and energies, per Fe, are from rougher runs with fewer k-points, on the structure relaxed from parallel spins. With the two compared states relaxed and with the full k-points, the best other state lies 159 meV per Fe higher. The list leaves out further states, from +307 up."]}}